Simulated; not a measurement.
{"formula": "K3ErBi2S6", "space_group": "C2/m", "property": "effective masses", "method": {"name": "r²SCAN+rVV10 without spin–orbit coupling or phonons, as the bare bands' conductivity masses, averaged over each edge's carriers at 300 K", "program": "Our DFT code and BoltzTraP2 26.3.1", "known_error": "Without spin–orbit coupling, masses in compounds of Tl, Pb, Bi, Po or At can be far off, and in our tests on two lead chalcogenides were about four times the measured ones or more."}, "notes": ["A carrier's mass is the harmonic mean over directions.", "The distance to the next band is the least at one k-point, among the states within 0.1 eV of the edge.", "Spin–orbit coupling on its heavy atoms can change the masses markedly.", "Real 4f levels, which are left out, can lie within the gap, and then take the place of a band edge.", "Values are capped at 50 mₑ. A heavier mass is only rough, and the interpolation's noise can make it far too light.", "Coordinates of k are in the reciprocal axes of the conventional cell.", "The remaining notes are on the crystal's structure and ground state.", "Er is calculated as trivalent, with its 4f electrons held in the core, so their moment and levels are left out. Its PAW file is pslibrary's, regenerated with an added f projector that was set by agreement with VASP.", "Without spin–orbit coupling, the gap in r²SCAN+rVV10 of a compound of Pb, Bi or Po can be far wider than the real one, as it is in PbTe and Bi₂Te₃.", "With spin–orbit coupling a gap in r²SCAN+rVV10 is usually too narrow, so it needn't be nearer the real one than the gap without.", "The ground state's values with spin–orbit coupling are our DFT code's without it, plus the changes that VASP finds in r²SCAN, since our DFT code can't add it with our PAW files that hold 4f electrons in the core."], "caution": "The crystal's structure or ground state is in some doubt; see the notes after the results.", "values": {"electron_mass_mₑ": 0.61, "electron_masses_by_direction_mₑ": {"along a": 0.41, "along b": 0.42, "normal to the ab plane": 17}, "electron_density_of_states_mass_mₑ": 1.1, "effective_density_of_conduction_states_at_300_K_per_cm3": 3.1e+19, "conduction_bottom_at": "zone-boundary point k = (0, 0, 0.5)", "distance_to_the_next_conduction_band_eV": 0.98, "hole_mass_mₑ": 0.99, "hole_masses_by_direction_mₑ": {"along b": 0.64, "along a": 0.68, "normal to the ab plane": "over 50"}, "hole_density_of_states_mass_mₑ": 6.8, "effective_density_of_valence_states_at_300_K_per_cm3": 4.5e+20, "valence_top_at": "zone-boundary point k = (0.5, 0.5, −0.5)", "distance_to_the_next_valence_band_eV": 0.21}, "structure": {"cell": {"a": 7.057, "b": 12.223, "c": 7.651, "beta": 107.92}, "sites": [["K", "2a", 0, 0, 0], ["K", "4g", 0, 0.3299, 0], ["Er", "2d", 0, 0.5, 0.5], ["Bi", "4h", 0, 0.1663, 0.5], ["S", "4i", 0.2471, 0, 0.7098], ["S", "8j", 0.2311, 0.3385, 0.7088]], "relaxed_in": "r²SCAN+rVV10", "starting_structure": "a calculated one from the Alexandria database"}, "ground_state": {"method": "r²SCAN+rVV10", "program": "our DFT code", "energy_above_hull_meV_per_atom": 0, "magnetic_order_without_4f_moments": "none"}, "notes_on_the_results": {"notes": ["Holes, whose edge lies at the zone-boundary point k = (0.5, 0.5, −0.5): 0.64 mₑ along b, 0.68 along a and 150 normal to the ab plane, with a harmonic mean of 0.99. Their density-of-states mass, with all bands and valleys, is 6.83 mₑ. At the edge's own wavevector, the next band lies 0.84 eV lower. Among the states within 0.1 eV of the edge, that vertical distance falls to about 0.21 eV.", "The remaining notes are on the crystal's structure and ground state.", "The ground state's band edges weren't searched for again with spin–orbit coupling, so its gap with that may be too wide."]}, "run_times": {"this_property": ["Our DFT code, r²SCAN+rVV10 single point with band energies, 6 runs (12 atoms, 32 k-points): from 8 s (bands at 171 k-points) to 19 s (bands at 320 k-points) on 16 vCPUs (Intel Xeon), summing to 82 s.", "BoltzTraP2, band interpolation and Boltzmann transport (12 atoms, 3 bands, 736 irreducible k-points): 36 s on 4 vCPUs (AMD EPYC).", "Together these used 24 vCPU-minutes."]}}